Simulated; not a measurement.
{"formula": "Rb6OBr3", "space_group": "R-3c", "property": "electric field gradients and quadrupole couplings", "method": {"name": "r²SCAN+rVV10", "program": "dft", "known_error": "In our tests on 74 crystals, none a known magnet or with a U, 83 quadrupole couplings lay typically 10% from the measured ones, but small ones can be far off, and in four salts with nearly degenerate d orbitals Fe's Mössbauer splittings were mostly 1.6 to 3 times too large."}, "notes": ["The gradients are for atoms at rest. Vzz is the tensor's principal value of largest size. A coupling is the size of eQVzz/h, for the isotope's tabulated quadrupole moment Q (Stone, IAEA, INDC(NDS)-0833, 2021).", "The gradients are those of the magnetic state, whose order, uneven filling of the orbitals or slight distortion can give a site a gradient or an asymmetry that the structure's symmetry forbids. Where it makes a site's atoms differ, the largest is given. An NQR line leaves out the hyperfine field of that order, which would split it.", "The remaining notes are on the crystal's structure and ground state.", "r²SCAN+rVV10 can choose the wrong magnetic order, or give one to a crystal that really has none."], "values": {"sites": {"Rb": {"Vzz_1e21_V_per_m2": -6.92, "asymmetry": 0.12, "isotope": "87Rb", "quadrupole_coupling_size_MHz": 22.3, "highest_NQR_line_MHz": 11.2}, "O": {"Vzz_1e21_V_per_m2": 0.084, "asymmetry": 0.0, "isotope": "17O", "quadrupole_coupling_size_MHz": 0.052, "highest_NQR_line_MHz": 0.016}, "Br": {"Vzz_1e21_V_per_m2": -0.79, "asymmetry": 0.54, "Vzz_axis": "at 44° to its shortest bond (to Rb)", "isotope": "79Br", "quadrupole_coupling_size_MHz": 5.92, "highest_NQR_line_MHz": 3.1}}}, "structure": {"cell": {"a": 13.031, "c": 15.804}, "sites": [["Rb", "36f", 0.0264, 0.18, 0.3992], ["O", "6b", 0, 0, 0], ["Br", "18e", 0.3764, 0, 0.25]], "relaxed_in": "r²SCAN+rVV10", "starting_structure": "a calculated one from the Alexandria database"}, "ground_state": {"method": "r²SCAN+rVV10", "program": "dft", "energy_above_hull_meV_per_atom": 12, "magnetic_order": "antiferromagnetic"}, "notes_on_the_results": {"notes": ["By Löwdin's projections, Br's p orbital along the axis of Vzz holds 1.92 electrons, and the two across it 1.93 each on average. These counts move charge from anions to cations, so they compare only between sites with like neighbours, and to about 0.03 electron. In our tests an imbalance of under 0.2 electron followed the gradient poorly.", "The remaining notes are on the crystal's structure and ground state.", "Each spin is spread over several atoms or lies between them. The spin density's absolute value adds up to 0.89 μB per formula unit, and the moments within atomic spheres, without their signs, to 0.06. The state that counts as parallel spins has a net moment of 0.98 μB per formula unit."]}, "run_times": {"this_property": ["r²SCAN+rVV10 single point with electric field gradients (20 atoms, 128 k-points, spin-polarised): 5.6 min on 4 vCPUs (Intel Xeon).", "r²SCAN+rVV10 single point (20 atoms, 128 k-points, spin-polarised): 13 min on 4 vCPUs (Intel Xeon).", "Together these used 76 vCPU-minutes."]}}